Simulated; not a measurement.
{"formula": "Ba3In2O6", "space_group": "I4/mmm", "property": "core-level binding energy in X-ray photoemission", "of": {"line": "O 1s"}, "method": {"name": "HSE06 without the valence electrons' spin–orbit coupling, with a core electron taken out of one atom in a supercell of 44 atoms, and the valence electrons relaxed (ΔSCF)", "program": "dft", "known_error": "In our tests without moments, this calculation in HSE06 missed 25 measured lines of B to Ti by 0.45 eV on average, mostly on the low side."}, "notes": ["The hole leaves the supercell charged. The DFT code adds 0.51 eV for its periodic images, with the electrons' permittivity of 4.1 to 4.3 that it gives in r²SCAN.", "Counted from the valence band's top, an energy tells as much of that top as of the atom's charge, and a spectrum that is counted from the Fermi level would lie higher.", "The sites of O are numbered as the structure lists them, and a value without a site is the mean over its atoms.", "The energies are the calculation's own, with no measured line to set their scale. In the supercell, the DFT code's search for a lower state of the electrons was off. Satellites, vibrations and surfaces are left out.", "The remaining notes are on the crystal's structure and ground state.", "The gap of an oxide of Zn, Cd, In or tetravalent Sn in r²SCAN is often half the real one."], "structure": {"cell": {"a": 4.203, "c": 21.653}, "sites": [["Ba", "2a", 0, 0, 0], ["Ba", "4e", 0, 0, 0.1831], ["In", "4e", 0, 0, 0.3977], ["O", "4e", 0, 0, 0.3016], ["O", "8g", 0, 0.5, 0.084]], "relaxed_in": "r²SCAN", "starting_structure": "a measured one from the Crystallography Open Database"}, "values": {"binding_energy_from_the_valence_band_top_eV": 526.47, "binding_energy_from_the_valence_band_top_by_site_eV": {"O1": 526.3, "O2": 526.56}, "counted_from": "the valence band's top"}, "ground_state": {"method": "r²SCAN", "program": "dft", "energy_above_hull_meV_per_atom": 0, "magnetic_order": "none"}, "notes_on_the_results": {"notes": ["The same calculation in plain r²SCAN gives a mean of 527.73 eV. Part of that difference is the core's own, and alike in all of the element's crystals."]}, "run_times": {"this_property": ["HSE06 single point (11 atoms, 48 k-points): 15 s on 16 vCPUs (AMD EPYC).", "r²SCAN DFPT permittivity and Born charges with their ground state (11 atoms, 100 k-points, further k-points of its own for the field's response): 11 s on 16 vCPUs (AMD EPYC).", "pydefect, image-charge correction: 2 s on 4 vCPUs (AMD EPYC).", "HSE06 ΔSCF core-level binding energy from a ground state and a spin-polarised core-hole run, 2 runs (44 atoms, 12 k-points): 13 to 25 min each on 32 vCPUs (AMD EPYC).", "r²SCAN single point (11 atoms, 48 k-points): 7 s on 4 vCPUs (AMD EPYC).", "r²SCAN ΔSCF core-level binding energy from a ground state and a spin-polarised core-hole run, 2 runs (44 atoms, 12 k-points): 52 to 68 s each on 16 vCPUs (AMD EPYC).", "Together these used 21 vCPU-hours."]}}